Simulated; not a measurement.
{"formula": "Cs2UI6", "space_group": "Fm-3m", "property": "magnetic ordering temperature, exchange couplings and magnons", "method": {"name": "r²SCAN+U (U = 1 eV on uranium) fit to collinear orders' energies, with a classical Monte Carlo", "program": "The DFT code and UppASD 6.0.2", "known_error": "Our tests had too few crystals with such spins to give its error."}, "notes": ["These values belong to the calculated collinear order, which may well not be the real one, and another order would have others.", "The couplings are from the energies of collinear orders, with the relaxed crystal held. 8 runs were made, in cells of up to 36 atoms. The k-meshes have 6 to 18 points. The order's distortion, which is averaged out of the structure, is left out of these runs too. It lowers the calculated order, so the model can understate that order's stability and its ordering temperature.", "The Curie–Weiss temperature is much rougher than an ordering temperature, and can have the wrong sign where couplings compete.", "With the same couplings, quantum spins S would have mean-field and Curie–Weiss temperatures (S + 1)/S times as large as these classical ones.", "With a U the couplings and magnons may still be too strong. Classical spins order too low, which can hide that in the temperature.", "The remaining notes are on the crystal's structure and ground state.", "The ground state's moments on uranium are the spins alone, without the orbital moments that spin–orbit coupling brings. The real moments on uranium, and their order, may be quite different, or they may vanish.", "An order of f orbitals can distort a crystal far more here than it really does.", "In our tests on UO₂, CeO₂ and CeF₃, the gap in r²SCAN+U was about 1 to 3 eV too narrow (against the measured gaps in Chen and Kaltsoyannis, J. Phys. Chem. C 126, 11426, 2022; Lukens et al., Chemical Science, 2023; and Itoh et al., Journal of Luminescence, 2009).", "With spin–orbit coupling a gap in r²SCAN+U is usually too narrow, so it needn't be nearer the real one than the gap without.", "r²SCAN+U can choose the wrong magnetic order, or give one to a crystal that really has none."], "caution": "Some of these results are doubtful; see the notes after them.", "values": {"neel_temperature_K": null}, "structure": {"cell": {"a": 12.071}, "sites": [["Cs", "8c", 0.25, 0.25, 0.25], ["U", "4a", 0, 0, 0], ["I", "24e", 0.2501, 0, 0]], "relaxed_in": "r²SCAN+U (U = 1 eV on uranium)", "starting_structure": "a calculated one, made by putting other elements into a structure from the Materials Project or the Crystallography Open Database and relaxing it with the learned potential PET-OMat"}, "ground_state": {"method": "r²SCAN+U", "program": "dft", "energy_above_hull_meV_per_atom": 0, "magnetic_order": "antiferromagnetic", "kind_of_order_is_decided_in_this_method": false}, "notes_on_the_results": {"notes": ["The fit is too poor for any of the figures below to be given as a value. Such a misfit comes from couplings of more than two spins, from orbitals that are filled differently in different orders, or from longer couplings than could be fitted.", "They are fitted to E = −Σ J e·e over pairs of unit vectors, so a positive J favours parallel spins. There is 1 coupling, out to 8.5 Å, which takes in those of longer bonds. The fit misses the energies by 0.16 meV per spin, where those energies span 0.47 meV per spin. The spins are U 2.0 μB, by the orders' net moments. Spin–orbit coupling is left out, and the functional describes the f moments of U badly, so what follows may be far from the truth.", "The chief couplings in meV, each with the first atom's number of such neighbours and how their spins lie: U–U −0.03 (12 at 8.54 Å, 67% opposed).", "All of one atom's couplings add up to: U +0.10 meV. In such a sum each counts as positive where it favours this order. In the model, parallel spins lie 0.21 meV per spin above this order, with the structure held.", "In the model this order is stable against every small turn, so no spiral, canting or other order lies lower.", "In a classical Monte Carlo (UppASD) it orders at 0.14 K, against 0.41 K in mean field. In two directions or three the order has next to no stiffness against a slow twist, since its couplings are weak there, or cancel. The Monte Carlo's figure then rests on what little holds the order together, and on the shape of the sample that was simulated, so it isn't given as a value. Whether and where the real crystal orders would also depend on quantum fluctuations and on the anisotropy, which is left out. The Curie–Weiss temperature is −1.2 K for these classical spins.", "Magnons, by UppASD's linear spin-wave theory without anisotropy: their band is 0.21 meV wide, and long waves travel at 0.19 km/s in the fastest direction. The long waves' speed in the slowest direction couldn't be settled. But the long waves depend too much on distant couplings for that to be given as a value.", "The remaining notes are on the crystal's structure and ground state.", "The magnetic order is undecided, since the states that were compared may fill their orbitals differently.", "An earlier run with moments ended about 35 meV per atom below the ground state that is given, in a state of the electrons that the final runs didn't find again. So the crystal's energy is probably too high by about that, and the differences between its magnetic orders are in doubt.", "An order of the f orbitals strains the crystal by up to 1.3% and shifts atoms by up to 0.02 Å, which is averaged out in the structure that is given.", "The ground state's band edges weren't searched for again with spin–orbit coupling, so its gap with that may be too wide."]}, "run_times": {"this_property": ["r²SCAN+U single point, 4 runs (18 atoms, spin-polarised): from 2.4 min (18 k-points) to 6.1 min (16 k-points) on 4 vCPUs (Intel Xeon), summing to 15 min.", "r²SCAN+U single point, 4 runs (36 atoms, spin-polarised): from 69 s to 3.3 min (both of those: 9 k-points) on 16 vCPUs (Intel Xeon), summing to 8.5 min.", "UppASD, classical Heisenberg Monte Carlo temperature scan with the model's ground state and spin waves (2 spins and 12 couplings per cell, supercells of some thousands of spins): 21 s on 16 vCPUs (AMD EPYC).", "Together these used 3.4 vCPU-hours."]}}